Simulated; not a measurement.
{"formula": "Nb4Fe2N", "space_group": "Fd-3m", "property": "vacancy", "of": {"defect": "Fe vacancy", "charge": 0}, "method": {"name": "r²SCAN supercell, relaxed in a fixed cell", "program": "dft", "known_error": "In 25 pure metals the vacancy's energy was 0.3 eV from the measured one on average and up to 1.1 eV off; no alloy or metallic compound was checked, and of magnetic compounds only two oxides, whose O vacancies were 0.3 and 0.9 eV too high."}, "notes": ["It is in a ferromagnetic supercell of 56 atoms that repeats every 8.3 Å.", "In the compound the chemical potential of Fe is at most its element's, and wherever it is lower, the vacancy costs less by as much.", "The remaining notes are on the crystal's structure and ground state.", "r²SCAN can give a metal moments that are too large, or that the real one lacks, and can choose the wrong order."], "structure": {"origin_choice": 2, "cell": {"a": 11.687}, "sites": [["Nb", "16c", 0, 0, 0], ["Nb", "48f", 0.4403, 0.125, 0.125], ["Fe", "32e", 0.2065, 0.2065, 0.2065], ["N", "16d", 0.5, 0.5, 0.5]], "relaxed_in": "r²SCAN", "starting_structure": "a calculated one from the Materials Project"}, "values": {"formation_energy_with_its_atom_put_in_its_element_eV": 1.47, "the_same_with_no_atom_moved_eV": 1.99, "element_as": "ferromagnetic bcc Fe (space group Im-3m)", "change_of_net_moment_muB": -1.9}, "ground_state": {"method": "r²SCAN", "program": "dft", "energy_above_hull_meV_per_atom": 0, "magnetic_order": "ferromagnetic"}, "notes_on_the_results": {"notes": ["Relaxing moves the nearest atoms: 6 Nb by between 0.24 Å inwards and 0.01 Å outwards; 3 Fe by 0.09 Å outwards.", "A learned potential (PET-OMat) gave DFT its first guess, and found no other low minimum by pushing the atoms around this vacancy."]}, "run_times": {"this_property": ["The learned potential PET-OMat, relaxations of a supercell with a vacancy (55 atoms, 1 defect position): 28 s on 16 vCPUs (Intel Xeon).", "r²SCAN relaxation in a fixed cell, 2 runs (25 k-points, spin-polarised): 3.3 min (55 atoms, 5 steps) and 3.9 min (56 atoms, 4 steps) on 16 vCPUs (Intel Xeon).", "r²SCAN single point, 3 runs (spin-polarised): from 2.2 min (55 atoms, 25 k-points) to 9.1 min (55 atoms, 196 k-points) on 16 vCPUs, summing to 14 min.", "r²SCAN single point (28 atoms, 50 k-points, spin-polarised): 39 s on 4 vCPUs (Intel Xeon).", "Together these used 5.9 vCPU-hours.", "Its runs, timed or not, include those on the perfect crystal, but not any shared ones behind its element's energy."]}}